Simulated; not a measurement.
{"material": "amorphous SiO₂/largely crystalline HfO₂ with an oxide layer of 50% Mo and 50% Ta", "family": "dipole layers between amorphous silica and largely crystalline hafnia", "design": {"dopant": "Mo", "codopant": "Ta", "share": 50}, "added_cations_1e14_per_cm2": {"Mo": 3.63, "Ta": 3.63}, "method": "Learned potentials made this structure. NEP89 quenched the two films, and PET-MAD relaxed them, and then, with every mass set to 25 u, melted the middle of the stack at 5000 K, held it at 3200 K for 4.5 ps, cooled it to 1400 K in 9 ps and then to 100 K, and relaxed it. r²SCAN at 500 eV (PAW, Γ point, dipole correction) then relaxed it for up to 12 steps, towards 0.12 eV/Å. Atoms tagged 0 stayed where the potentials put them, and those tagged 2 moved as one body. The undoped stacks' and crystalline oxides' values were calculated beforehand in the DFT code, with the same PAW files. A threshold shift is the vacuum step of a blank, which is the same stack with a layer of HfO₂, less this stack's.", "check_against_measurements": "This method missed its check: for six elements, differences between mean shifts were 0.32 V off, where 0.25 was allowed and predicting no change gives 0.44. That supports a large change's direction, and not its size. The other quantities are unchecked. No measured shift was compared for Mo.", "limits": "There is no silicon channel, gate metal or fixed charge, and the layer was put at the interface by hand. The potentials have no explicit long-range electrostatics. PET-MAD's energies favour large dipoles more than r²SCAN's do, so it probably exaggerates differences between layers. The slab's free faces can set its gap. The melt's height is fixed by an assumed volume for each oxide, which the added thickness mostly repeats.", "note": "This is one small glass. Its step scatters from glass to glass by 0.6 to 1.2 V, depending on the layer, so only the mean of many is a prediction. A state's shares are as the DFT code divides it among the atoms, and another division would give other shares.", "zero_of_the_shifts": "The blank only adds HfO₂ to HfO₂, which should shift nothing, yet its vacuum step lies 0.26 ± 0.05 V from that of the stack with no layer, for an unknown cause. So the zero of these shifts is unsure by about that much, and those from the blank were mostly more negative than the measured ones.", "threshold_shift_of_all_cells_V": {"mean": -0.344, "standard_error": 0.074, "cells": 125, "mean_from_the_stack_with_no_layer": -0.078}, "r2SCAN": {"vacuum_step_hafnia_less_silica_eV": -1.802, "slab_gap_eV": 2.659, "highest_filled_state_shares": {"Si": 0.04, "O": 0.96, "Hf": 0.0, "Ta": 0.0, "Mo": 0.0}, "lowest_empty_state_shares": {"Si": 0.0, "O": 0.39, "Hf": 0.04, "Ta": 0.02, "Mo": 0.55}, "threshold_shift_V": 0.429, "largest_force_left_eV_per_angstrom": 0.111, "dopants": {"Mo": {"effective_coordination_number": 4.0, "oxygen_bond_angstrom": 1.788, "share_of_its_oxygens_on_Si": 0.06, "share_of_its_oxygens_on_Hf": 0.65}, "Ta": {"effective_coordination_number": 4.66, "oxygen_bond_angstrom": 1.934, "share_of_its_oxygens_on_Si": 0.29, "share_of_its_oxygens_on_Hf": 0.53}}, "Si_O_Si_bridges": 47, "oxygens_on_one_Si": 4, "O_O_bonds": 0}, "structure_from_the_learned_potentials": {"cell_angstrom": [10.5, 10.5, 30.0], "elements": "Si Si Si O Si O Si O O O O Si Si Si Si O O Si O Si Si O O Si O Si O O Si O O Si O Si O Si Si O Si Si Si O O O O O O O O Si O O O O Si O O O O O O O O O O O O O O O O O O Hf Hf O O O O O O O O O Hf O O O O O O O O Hf O O O Hf O Hf O O Hf O Hf Hf Hf O O O Hf O O Hf Hf O O Hf O O Hf Hf O O O Hf Hf O O Hf Hf O Hf O O O O Hf Hf O O Hf O O O Ta O Ta O O Mo O O O O O O O O Ta O O O Mo O Mo O Ta O O O O Mo O", "tags": "101111000111011101011101101001101000010001110000010101001001000001010111211112112111222122212111221211221122222222112222112121111211212112121221111111111111111111111111111111", "positions_angstrom": [[2.882, 6.577, 11.496], [4.583, 10.281, 6.07], [5.894, 6.162, 11.222], [0.365, 0.521, 11.037], [8.378, 8.121, 11.735], [8.363, 3.802, 9.998], [7.96, 3.932, 8.456], [3.571, 0.845, 5.312], [2.392, 4.998, 7.575], [2.183, 2.475, 12.48], [5.806, 6.664, 9.65], [8.212, 5.742, 13.406], [2.43, 1.911, 5.829], [3.287, 1.283, 12.361], [4.519, 3.209, 10.366], [2.668, 0.63, 9.539], [4.439, 0.126, 7.673], [1.859, 3.742, 11.476], [9.932, 1.533, 7.329], [9.235, 3.526, 11.323], [9.257, 0.577, 11.22], [4.471, 6.63, 12.03], [4.771, 2.489, 8.851], [1.6, 10.26, 10.368], [5.429, 4.464, 10.794], [3.667, 1.329, 8.475], [2.952, 6.572, 9.855], [2.744, 3.464, 5.401], [8.448, 7.494, 6.627], [6.555, 5.658, 12.784], [3.532, 0.459, 13.743], [3.612, 7.319, 6.358], [2.154, 5.233, 12.071], [7.721, 10.218, 5.889], [0.664, 5.128, 5.709], [2.115, 6.365, 8.406], [6.062, 6.389, 8.096], [8.932, 2.015, 11.917], [2.249, 4.91, 5.95], [8.604, 1.15, 8.182], [9.87, 1.815, 5.725], [2.925, 3.595, 10.258], [0.966, 8.991, 9.557], [9.314, 7.746, 10.467], [9.361, 3.34, 5.388], [0.924, 1.578, 5.26], [7.606, 2.42, 7.998], [9.434, 7.773, 7.905], [8.337, 8.736, 5.587], [10.325, 7.794, 9.242], [4.711, 6.505, 7.236], [4.505, 1.931, 11.481], [7.852, 10.403, 7.502], [8.62, 9.756, 11.942], [9.651, 4.77, 6.131], [9.295, 4.494, 7.704], [0.632, 6.412, 9.035], [6.132, 10.405, 5.544], [3.072, 6.178, 5.301], [8.785, 4.702, 12.274], [4.128, 8.732, 5.771], [7.008, 7.414, 7.321], [8.808, 6.131, 5.797], [6.715, 4.896, 8.086], [2.352, 7.602, 7.367], [6.834, 7.689, 11.53], [8.712, 0.802, 5.146], [2.642, 10.276, 11.715], [2.51, 1.845, 7.456], [8.749, 0.691, 9.696], [7.354, 6.507, 14.754], [0.328, 3.626, 11.004], [8.579, 1.63, 24.781], [3.795, 6.082, 19.587], [9.215, 8.603, 19.273], [5.63, 7.024, 19.213], [7.278, 1.758, 20.864], [8.549, 3.38, 22.826], [5.115, 2.664, 18.962], [4.833, 9.024, 21.294], [0.894, 8.616, 24.854], [0.122, 8.961, 17.649], [7.435, 4.436, 20.019], [2.312, 4.941, 20.466], [4.703, 5.118, 23.311], [8.582, 8.622, 24.79], [8.546, 10.369, 22.834], [1.692, 0.766, 16.57], [5.823, 3.371, 23.014], [3.333, 1.622, 24.793], [8.552, 6.88, 22.825], [2.26, 2.884, 18.071], [0.579, 6.874, 23.025], [1.045, 3.352, 20.853], [0.014, 0.976, 18.59], [8.589, 6.634, 19.464], [3.334, 8.613, 24.781], [7.293, 6.871, 24.407], [2.138, 1.627, 20.358], [9.959, 5.126, 23.312], [2.575, 3.578, 15.415], [5.444, 2.643, 16.305], [7.287, 3.376, 24.407], [3.3, 6.851, 22.833], [6.943, 6.453, 20.631], [1.025, 6.73, 20.778], [9.959, 8.621, 23.324], [3.293, 10.375, 22.836], [3.294, 3.362, 22.827], [3.332, 5.109, 24.787], [9.96, 1.623, 23.319], [0.892, 1.624, 24.849], [0.89, 5.124, 24.845], [7.29, 10.373, 24.415], [6.717, 10.2, 20.966], [2.725, 7.58, 20.243], [0.571, 3.373, 23.028], [2.044, 10.369, 24.424], [6.144, 8.619, 24.838], [0.572, 10.371, 23.041], [8.909, 1.867, 19.651], [5.953, 3.254, 20.66], [6.138, 5.122, 24.836], [10.35, 8.38, 20.94], [8.58, 5.13, 24.778], [9.447, 5.156, 18.344], [3.614, 0.014, 20.644], [9.852, 1.772, 15.554], [1.709, 6.248, 16.129], [2.042, 6.865, 24.418], [5.354, 8.738, 17.816], [1.752, 8.81, 15.564], [4.702, 1.623, 23.317], [7.469, 8.38, 20.826], [6.14, 1.628, 24.84], [4.786, 1.485, 21.268], [2.827, 10.285, 18.777], [4.71, 8.617, 23.314], [0.102, 10.337, 15.565], [5.818, 10.372, 23.03], [10.377, 5.114, 21.279], [2.043, 3.369, 24.416], [5.825, 6.868, 23.016], [5.103, 5.174, 21.063], [7.489, 8.633, 17.842], [5.368, 6.837, 14.203], [4.479, 5.582, 14.941], [2.529, 9.256, 13.604], [8.494, 10.371, 19.788], [0.304, 4.274, 16.906], [1.739, 1.195, 18.295], [8.256, 3.982, 17.162], [9.103, 6.612, 16.861], [3.422, 5.139, 17.865], [5.907, 7.892, 16.0], [10.202, 3.501, 19.308], [5.506, 10.289, 19.325], [9.139, 4.831, 14.598], [2.183, 7.849, 12.276], [1.649, 7.772, 17.187], [0.651, 6.584, 18.702], [0.793, 10.146, 13.771], [7.529, 1.592, 17.906], [8.817, 3.311, 15.555], [5.179, 0.02, 16.858], [2.099, 4.467, 16.742], [7.453, 2.761, 14.774], [7.949, 7.826, 16.135], [10.091, 1.851, 21.246], [3.444, 7.888, 17.735], [8.92, 7.183, 12.967], [8.919, 9.214, 15.387], [5.776, 1.608, 17.572], [4.062, 8.283, 14.139]]}, "structure_after_r2SCAN": {"cell_angstrom": [10.5, 10.5, 30.0], "elements": "Si Si Si O Si O Si O O O O Si Si Si Si O O Si O Si Si O O Si O Si O O Si O O Si O Si O Si Si O Si Si Si O O O O O O O O Si O O O O Si O O O O O O O O O O O O O O O O O O Hf Hf O O O O O O O O O Hf O O O O O O O O Hf O O O Hf O Hf O O Hf O Hf Hf Hf O O O Hf O O Hf Hf O O Hf O O Hf Hf O O O Hf Hf O O Hf Hf O Hf O O O O Hf Hf O O Hf O O O Ta O Ta O O Mo O O O O O O O O Ta O O O Mo O Mo O Ta O O O O Mo O", "tags": "101111000111011101011101101001101000010001110000010101001001000001010111211112112111222122212111221211221122222222112222112121111211212112121221111111111111111111111111111111", "positions_angstrom": [[2.888, 6.552, 11.476], [4.583, 10.281, 6.07], [5.908, 6.134, 11.198], [0.376, 0.509, 11.045], [8.36, 8.154, 11.726], [8.35, 3.796, 9.994], [7.96, 3.932, 8.456], [3.571, 0.845, 5.312], [2.392, 4.998, 7.575], [2.186, 2.45, 12.427], [5.843, 6.686, 9.651], [8.276, 5.742, 13.341], [2.43, 1.911, 5.829], [3.304, 1.272, 12.323], [4.536, 3.206, 10.35], [2.657, 0.65, 9.535], [4.439, 0.126, 7.673], [1.872, 3.725, 11.436], [9.932, 1.533, 7.329], [9.275, 3.53, 11.277], [9.271, 0.593, 11.218], [4.483, 6.573, 12.01], [4.771, 2.489, 8.851], [1.605, 10.258, 10.357], [5.453, 4.459, 10.753], [3.667, 1.329, 8.475], [2.974, 6.554, 9.839], [2.744, 3.464, 5.401], [8.448, 7.494, 6.627], [6.619, 5.611, 12.704], [3.561, 0.454, 13.7], [3.612, 7.319, 6.358], [2.15, 5.212, 12.048], [7.721, 10.218, 5.889], [0.664, 5.128, 5.709], [2.115, 6.365, 8.406], [6.062, 6.389, 8.096], [8.966, 2.039, 11.909], [2.249, 4.91, 5.95], [8.604, 1.15, 8.182], [9.87, 1.815, 5.725], [2.95, 3.603, 10.233], [0.961, 8.991, 9.552], [9.274, 7.765, 10.446], [9.361, 3.34, 5.388], [0.924, 1.578, 5.26], [7.606, 2.42, 7.998], [9.434, 7.773, 7.905], [8.337, 8.736, 5.587], [10.317, 7.8, 9.244], [4.711, 6.505, 7.236], [4.525, 1.934, 11.462], [7.852, 10.403, 7.502], [8.606, 9.784, 11.932], [9.651, 4.77, 6.131], [9.295, 4.494, 7.704], [0.637, 6.421, 9.053], [6.132, 10.405, 5.544], [3.072, 6.178, 5.301], [8.888, 4.754, 12.193], [4.128, 8.732, 5.771], [7.008, 7.414, 7.321], [8.808, 6.131, 5.797], [6.715, 4.896, 8.086], [2.352, 7.602, 7.367], [6.806, 7.72, 11.582], [8.712, 0.802, 5.146], [2.678, 10.259, 11.676], [2.51, 1.845, 7.456], [8.77, 0.704, 9.694], [7.385, 6.423, 14.69], [0.357, 3.598, 10.917], [8.571, 1.583, 24.545], [3.828, 6.089, 19.373], [9.24, 8.582, 19.096], [5.667, 7.006, 19.025], [7.303, 1.744, 20.621], [8.541, 3.334, 22.59], [5.171, 2.628, 18.718], [4.846, 8.978, 21.065], [0.886, 8.569, 24.618], [0.175, 8.957, 17.527], [7.45, 4.416, 19.845], [2.354, 4.931, 20.279], [4.696, 5.071, 23.074], [8.575, 8.576, 24.554], [8.538, 10.322, 22.598], [1.799, 0.813, 16.343], [5.815, 3.325, 22.778], [3.325, 1.576, 24.556], [8.544, 6.833, 22.589], [2.262, 2.909, 17.906], [0.571, 6.828, 22.789], [1.086, 3.321, 20.625], [0.042, 0.97, 18.33], [8.606, 6.614, 19.284], [3.327, 8.566, 24.545], [7.285, 6.824, 24.171], [2.182, 1.595, 20.128], [9.951, 5.08, 23.076], [2.615, 3.589, 15.226], [5.538, 2.616, 16.059], [7.28, 3.329, 24.171], [3.292, 6.805, 22.596], [6.97, 6.433, 20.443], [1.076, 6.699, 20.616], [9.951, 8.574, 23.087], [3.286, 10.328, 22.6], [3.286, 3.316, 22.591], [3.325, 5.062, 24.551], [9.952, 1.577, 23.083], [0.884, 1.577, 24.613], [0.882, 5.077, 24.608], [7.283, 10.326, 24.179], [6.74, 10.192, 20.753], [2.732, 7.593, 20.011], [0.563, 3.327, 22.792], [2.036, 10.323, 24.188], [6.136, 8.572, 24.602], [0.564, 10.324, 22.805], [8.944, 1.839, 19.419], [5.961, 3.226, 20.43], [6.13, 5.076, 24.6], [10.37, 8.34, 20.765], [8.572, 5.084, 24.541], [9.495, 5.152, 18.18], [3.633, -0.039, 20.394], [9.9, 1.784, 15.426], [1.769, 6.265, 15.993], [2.035, 6.819, 24.181], [5.411, 8.722, 17.63], [1.814, 8.821, 15.474], [4.694, 1.576, 23.08], [7.492, 8.367, 20.627], [6.132, 1.582, 24.604], [4.818, 1.427, 21.035], [2.811, 10.23, 18.551], [4.703, 8.57, 23.078], [0.144, 10.346, 15.459], [5.81, 10.326, 22.794], [10.402, 5.076, 21.045], [2.035, 3.323, 24.179], [5.817, 6.821, 22.78], [5.108, 5.143, 20.849], [7.534, 8.603, 17.679], [5.415, 6.805, 14.095], [4.531, 5.574, 14.869], [2.584, 9.243, 13.552], [8.528, 10.353, 19.588], [0.337, 4.282, 16.713], [1.772, 1.19, 18.072], [8.285, 3.987, 17.022], [9.197, 6.646, 16.717], [3.474, 5.117, 17.678], [5.984, 7.913, 15.826], [10.233, 3.471, 19.098], [5.53, 10.269, 19.109], [9.258, 4.854, 14.501], [2.201, 7.831, 12.23], [1.708, 7.766, 17.08], [0.694, 6.54, 18.54], [0.82, 10.13, 13.683], [7.606, 1.535, 17.645], [8.884, 3.325, 15.422], [5.226, -0.0, 16.64], [2.135, 4.46, 16.562], [7.532, 2.833, 14.58], [8.019, 7.824, 15.969], [10.133, 1.807, 21.008], [3.534, 7.831, 17.566], [8.939, 7.22, 12.948], [8.955, 9.246, 15.253], [5.846, 1.581, 17.331], [4.124, 8.276, 14.042]]}, "run_times": ["melt and quench of 2 cells with the learned potential PET-MAD, 64 runs (174 atoms): 3,138 to 5,772 s each on 4 vCPUs (AMD EPYC, Intel Xeon).", "r²SCAN relaxation, 128 runs (174 atoms): 139 to 947 s each on 16 vCPUs (AMD EPYC, Intel Xeon).", "HSE06 single point, 4 runs (174 atoms): 534 to 1,585 s each on 16 vCPUs (AMD EPYC, Intel Xeon)."]}